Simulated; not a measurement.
{"formula": "ScCoBC", "space_group": "P4/nmm", "property": "plasma frequency and Fermi velocity", "method": {"name": "r²SCAN", "program": "The DFT code and BoltzTraP2 26.3.1", "known_error": "In our tests on 28 metals, its plasma frequencies missed the measured ones by 13% in the median and were mostly too high, most of all in the magnets Fe and FeSn, at 1.7 and 2.6 times the measured."}, "notes": ["BoltzTraP2 interpolated the bands from 304 irreducible k-points. The sums over the Fermi surface are at 300 K, without spin–orbit coupling. The plasma frequency is Drude's, unscreened. All electrons are taken to have one mean free path λ, which isn't calculated. Correlations that make electrons heavier are left out.", "These are the figures of the magnetic order that is given, and can change much with that order.", "The remaining notes are on the crystal's structure and ground state.", "r²SCAN puts the magnetic metals Cr, Fe and Co too low in energy beside many of their compounds, so one that has been made can seem unstable, most of all where that element is among its competing phases.", "r²SCAN can give a metal moments that are too large, or that the real one lacks, and can choose the wrong order."], "values": {"plasma_frequency_eV": 2.78, "rms_fermi_velocity_1e5_m_per_s": 2.76, "resistivity_times_mean_free_path_1e-16_ohm_m2": 19.0, "lowest_plasma_frequency_eV": 1.17, "highest_plasma_frequency_eV": 3.31, "resistivity_times_mean_free_path_along_best_axis_1e-16_ohm_m2": 13.7, "resistivity_times_mean_free_path_along_worst_axis_1e-16_ohm_m2": 84.4}, "structure": {"origin_choice": 2, "cell": {"a": 3.333, "c": 7.71}, "sites": [["Sc", "2c", 0.25, 0.25, 0.3503], ["Co", "2a", 0.75, 0.25, 0], ["B", "2c", 0.25, 0.25, 0.8308], ["C", "2c", 0.25, 0.25, 0.6399]], "relaxed_in": "r²SCAN", "starting_structure": "a calculated one from the Alexandria database"}, "ground_state": {"method": "r²SCAN", "program": "dft", "energy_above_hull_meV_per_atom": 35, "magnetic_order": "antiferromagnetic"}, "notes_on_the_results": {"notes": ["The plasma frequency is 3.31 eV in the ab plane and 1.17 along c, with a root mean square of 2.78. On their own k-mesh, these sums have 0.42 states per eV and atom at the Fermi level.", "The resistivity times λ is 13.7 × 10⁻¹⁶ Ω m² in the ab plane and 84.4 along c, with a harmonic mean of 19.0."]}, "run_times": {"this_property": ["r²SCAN single point with band energies, 5 runs (16 atoms, 512 k-points, spin-polarised): from 26 s (bands at 128 k-points) to 48 s (bands at 320 k-points) on 16 vCPUs (Intel Xeon), summing to 2.9 min.", "BoltzTraP2, band interpolation and Boltzmann transport, 3 runs (16 atoms, 24 bands): from 6 s (56 irreducible k-points) to 10 s (304 irreducible k-points) on 4 vCPUs (Intel Xeon), summing to 23 s.", "Together these used 47 vCPU-minutes."]}}